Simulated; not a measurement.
{"formula": "YNiC", "space_group": "P4_2/mmc", "property": "relaxed structure and formation energy", "method": {"name": "r²SCAN", "program": "dft", "known_error": "On alloys and other crystals with few anions or none in our tests, it missed measured formation enthalpies by 0.05 eV per atom and volumes by 1.5% on average. Its competing phases and elements may have used any of our builds. Put on one zero, their energies agreed within 0.13 meV per atom in nine of ten, but about one magnetic run in fifty ended in another state."}, "notes": ["A learned potential took the relaxation's first steps, and DFT finished it. No distortion of lower symmetry was looked for, except any that an order of spins or orbitals brings, so the crystal may be unstable against one.", "The hull is built from a list of measured and predicted phases of these elements, in the same method. Most of those were relaxed by a learned potential and then loosely by DFT, which in a few left the potential's cell as it was.", "In our tests the cohesive energies of 22 transition metals missed by 0.4 eV per atom on average, and a compound carries its elements' errors in proportion.", "The states at the Fermi level are averaged over about 0.1 eV.", "The formation energy is relative to hcp Y (ferromagnetic in r²SCAN, unlike the real metal; the moments lower that metal by about 40 meV per Y atom), ferromagnetic fcc Ni and graphite.", "Our list of phases has no other structure of this formula, so none was compared."], "values": {"formation_energy_eV_per_atom": -0.474, "energy_above_hull_meV_per_atom": 0, "cohesive_energy_eV_per_atom": 5.94, "band_gap_eV": 0.0, "states_at_fermi_level_per_eV_per_atom": 0.36, "unenhanced_sommerfeld_coefficient_mJ_per_K2_per_mol_of_atoms": 0.84, "density_g_per_cm3": 5.85, "volume_Å3_per_atom": 15.1, "magnetic_order": "none", "dimensions_of_bonding": 3, "is_polar": false, "nearest_neighbours_Å": {"Ni–C": 1.81, "Y–C": 2.51}, "neighbours": {"Y": "4 C at 2.51 Å, 8 Ni at 3.09 Å and 6 Y (2 at 3.47 and 4 at 3.61 Å) [YC₄ tetrahedron, angles 92 to 119°]", "Ni": "2 C at 1.81 Å (180° apart) and 8 Y at 3.09 Å", "C": "2 Ni at 1.81 Å (180° apart) and 4 Y at 2.51 Å [CNi₂Y₄ octahedron]"}, "shortest_distances_of_other_pairs_Å": {"Ni–Ni": 3.47}, "lowest_mixture_of_other_formulas": [{"formula": "Y4Ni2C5", "space_group": "Pmm2", "share_of_atoms": 0.733, "formation_energy_eV_per_atom": -0.471, "structure_is_by_analogy": true}, {"formula": "YNi3", "space_group": "R-3m", "share_of_atoms": 0.267, "formation_energy_eV_per_atom": -0.349, "structure_is_from": "the Materials Project"}], "energy_above_that_mixture_meV_per_atom": -36}, "structure": {"cell": {"a": 3.612, "c": 6.947}, "sites": [["Y", "2e", 0, 0, 0.25], ["Ni", "2b", 0.5, 0.5, 0], ["C", "2c", 0, 0.5, 0]], "relaxed_in": "r²SCAN", "before_relaxation": {"source": "a calculated one, made by putting other elements into a structure from the Materials Project or the Crystallography Open Database and relaxing it with the learned potential PET-OMat", "space_group": "P4_2/mmc", "cell": {"a": 3.644, "c": 6.922}, "sites": [["Y", "2e", 0, 0, 0.25], ["Ni", "2b", 0.5, 0.5, 0], ["C", "2c", 0, 0.5, 0]]}}, "notes_on_the_results": {"notes": ["Through its 4 C, Y shares edges with 2 Y, and corners with 8 Y (Y–C–Y 92 to 180°). That count leaves out Ni.", "The relaxed crystal is itself among the listed phases, one built by analogy with a form of YCoC.", "No lower state came from starting with parallel or opposed spins."]}, "run_times": {"relaxation_and_ground_state": ["r²SCAN single point, 11 runs: from 8 s (6 atoms, 100 k-points, spin-polarised) to 26 s (12 atoms, 192 k-points, spin-polarised, light settings) on 4 vCPUs (AMD EPYC), summing to 2.9 min.", "r²SCAN relaxation (6 atoms, 400 k-points, 4 steps): 12 s on 4 vCPUs (AMD EPYC).", "r²SCAN relaxation (6 atoms, 968 k-points, 4 steps): 7 s on 16 vCPUs (AMD EPYC).", "r²SCAN single point with band energies (6 atoms, 486 k-points, bands at 234 k-points): 16 s on 4 vCPUs (AMD EPYC).", "Together these used 15 vCPU-minutes."]}}